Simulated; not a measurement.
{"formula": "C15H11BrO3S", "space_group": "P-1", "property": "refractive index and optical absorption", "method": {"name": "r²SCAN+rVV10 by independent particles, moved to HSE06's gap, without excitons, local fields, phonons or spin–orbit coupling", "program": "dft", "known_error": "In our tests on three crystals of molecules or rare-gas atoms the refractive index was 6 to 9% too high, partly because their relaxed cells are denser than the measured ones."}, "notes": ["Local fields, which are strong in a molecule or a molecular ion, would lower the index most along its bonds, and can halve the birefringence, though they hardly changed a carbonate's.", "The onsets rest on HSE06's gap, which is too narrow in such crystals, and leave out excitons, which lower a real edge and so take back much of that error, or reverse it. In our two tests, that gap lay 0.3 and 0.4 eV above the measured edge of absorption.", "Coordinates of k are in the reciprocal axes of the conventional cell.", "The remaining notes are on the crystal's structure and ground state.", "In a crystal of molecules, the gap in r²SCAN+rVV10 was typically 35 to 45% narrower than by G₀W₀ in our tests."], "structure": {"cell": {"a": 7.393, "b": 9.117, "c": 9.792, "alpha": 84.71, "beta": 88.84, "gamma": 79.14}, "sites": [["C", "2i", 0.0326, 0.485, 0.2881], ["C", "2i", 0.0304, 0.6695, 0.0895], ["C", "2i", 0.0586, 0.1988, 0.0044], ["C", "2i", 0.0591, 0.3954, 0.7991], ["C", "2i", 0.1549, 0.053, 0.3581], ["C", "2i", 0.1807, 0.9069, 0.3215], ["C", "2i", 0.2169, 0.4272, 0.2648], ["C", "2i", 0.2145, 0.6067, 0.0682], ["C", "2i", 0.2156, 0.0699, 0.4872], ["C", "2i", 0.2601, 0.7842, 0.4118], ["C", "2i", 0.2827, 0.1685, 0.6709], ["C", "2i", 0.3071, 0.4879, 0.154], ["C", "2i", 0.2963, 0.9498, 0.5792], ["C", "2i", 0.3182, 0.8033, 0.5416], ["C", "2i", 0.3375, 0.017, 0.6984], ["H", "2i", 0.0409, 0.5605, 0.6262], ["H", "2i", 0.0459, 0.8406, 0.9291], ["H", "2i", 0.0922, 0.1484, 0.2902], ["H", "2i", 0.128, 0.1058, 0.9484], ["H", "2i", 0.1636, 0.2286, 0.0676], ["H", "2i", 0.1398, 0.8873, 0.2201], ["H", "2i", 0.2898, 0.3372, 0.334], ["H", "2i", 0.2871, 0.6552, 0.9836], ["H", "2i", 0.2783, 0.6722, 0.379], ["H", "2i", 0.378, 0.7075, 0.6108], ["H", "2i", 0.4513, 0.4445, 0.1356], ["O", "2i", 0.2071, 0.2031, 0.5426], ["O", "2i", 0.352, 0.4357, 0.6617], ["O", "2i", 0.3966, 0.273, 0.8821], ["S", "2i", 0.2921, 0.3264, 0.759], ["Br", "2i", 0.4445, 0.9092, 0.8562]], "relaxed_in": "r²SCAN+rVV10", "starting_structure": "a measured one from the Crystallography Open Database"}, "values": {"refractive_index_at_long_wavelengths": 1.85, "electronic_permittivity": 3.41, "refractive_index_at_589_nm": 1.91, "refractive_index_at_589_nm_by_polarisation": {"at 20° from a": 1.74, "at 17° from c": 1.94, "at 34° from b": 2.03}, "birefringence_at_long_wavelengths": 0.253, "birefringence_at_589_nm": 0.295, "abbe_number": 17, "onset_of_direct_absorption_at_1_per_μm_eV": 3.92, "onset_above_band_gap_eV": 0.01, "onset_of_direct_absorption_at_10_per_μm_eV": 3.92, "direct_absorption_at_589_nm_per_μm": 0, "efficiency_of_an_ideal_solar_cell_0.5_μm_thick_by_direct_absorption_percent": 0.1}, "ground_state": {"method": "r²SCAN+rVV10", "program": "dft", "energy_above_hull_meV_per_atom": 270, "magnetic_order": "none"}, "notes_on_the_results": {"notes": ["Every transition is moved up by 0.72 eV, which makes the least direct gap 3.92 eV, as in HSE06. That is also its band gap, to within 0.02 eV.", "The transition across r²SCAN+rVV10's least direct gap, at a point near k = (0.24, −0.22, 0), is weak: its Kane energy 2|p|²/m is 0.79 eV, as a mean over polarisations. The first transition at that point whose mean Kane energy is 1 eV or more lies 0.39 eV higher. But absorption is strong just above that gap, so the transition across the least direct gap doesn't describe the edge.", "Some polarisation reaches 1 per μm at 3.92 eV, and at 4.37 eV all of them do, a spread of 0.45 eV. The first polarisation lies at 22° from b and the last at 24° from a, 86° apart.", "Up to 11 eV, the mean ε₂, smoothed by 0.1 eV, has 6 peaks, of which the lowest in energy and the most prominent are 3.0 at 4.2 eV, 2.4 at 5.1 eV, 3.7 at 6.1 eV and 3.4 at 10.4 eV.", "The remaining notes are on the crystal's structure and ground state.", "Its volume ends 6% smaller than in the measured structure from which it began. The calculation leaves out thermal and zero-point expansion."]}, "run_times": {"this_property": ["HSE06 single point with band energies (62 atoms, 8 k-points, bands at 7 k-points): 52 s on 16 vCPUs (Intel Xeon).", "r²SCAN+rVV10 single point with independent-particle optics (62 atoms, 30 k-points, 256 bands, k·p interpolation between the k-points): 37 s on 16 vCPUs (AMD EPYC).", "r²SCAN+rVV10 single point with independent-particle optics (62 atoms, 30 k-points, 1 k-point for the optics, 88 empty bands): 35 s on 16 vCPUs (Intel Xeon).", "Together these used 33 vCPU-minutes."]}}